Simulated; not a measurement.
{"formula": "KYMo2O8", "space_group": "P-3m1", "property": "effective masses", "method": {"name": "r²SCAN without spin–orbit coupling or phonons, as the bare bands' conductivity masses, averaged over each edge's carriers at 300 K", "program": "The DFT code and BoltzTraP2 26.3.1", "known_error": "We have no test on bands as narrow as its holes', whose masses depend strongly on the functional, and whose real carriers often hop as small polarons, while in our tests the electrons' masses of 12 semiconductors were 8% off HSE06's."}, "notes": ["A carrier's mass is the harmonic mean over directions.", "The distance to the next band is the least at one k-point, among the states within 0.1 eV of the edge.", "The remaining notes are on the crystal's structure and ground state.", "In a wide-gap oxide of Ti, V, Nb, Ta, Mo or W, the gap in r²SCAN is typically 0 to 15% below the measured edge of absorption, by our tests."], "structure": {"cell": {"a": 5.942, "c": 7.359}, "sites": [["K", "1a", 0, 0, 0], ["Y", "1b", 0, 0, 0.5], ["Mo", "2d", "1/3", "2/3", 0.2302], ["O", "2d", "1/3", "2/3", -0.0035], ["O", "6i", 0.1696, 0.8304, 0.3088]], "relaxed_in": "r²SCAN", "starting_structure": "a calculated one from the Alexandria database"}, "values": {"electron_mass_mₑ": 1.8, "electron_masses_by_direction_mₑ": {"in the ab plane": 1.3, "along c": 11}, "electron_density_of_states_mass_mₑ": 3.3, "effective_density_of_conduction_states_at_300_K_per_cm3": 1.5e+20, "conduction_bottom_at": "Γ", "distance_to_the_next_conduction_band_eV": 0.0, "hole_mass_mₑ": 3.9, "hole_masses_by_direction_mₑ": {"in the ab plane": 3.3, "along c": 5.8}, "hole_density_of_states_mass_mₑ": 11, "effective_density_of_valence_states_at_300_K_per_cm3": 9.1e+20, "valence_top_at": "M", "distance_to_the_next_valence_band_eV": 0.0}, "ground_state": {"method": "r²SCAN", "program": "dft", "energy_above_hull_meV_per_atom": 34, "magnetic_order": "none"}, "notes_on_the_results": {"notes": ["Two bands meet at the conduction bottom, to within 5 meV.", "The remaining notes are on the crystal's structure and ground state.", "The crystal lies 34 meV per atom above another structure of this formula, one from the Materials Project in space group Pbcn."]}, "run_times": {"this_property": ["r²SCAN single point with band energies, 3 runs (12 atoms, 48 k-points): from 6 s (bands at 1 k-point) to 11 s (bands at 18 k-points) on 4 vCPUs (Intel Xeon), summing to 27 s.", "r²SCAN single point with band energies, 4 runs (12 atoms, 48 k-points): from 8 s to 13 s (both of those: bands at 320 k-points) on 16 vCPUs (Intel Xeon), summing to 45 s.", "BoltzTraP2, band interpolation and Boltzmann transport (12 atoms, 9 bands, 505 irreducible k-points): 14 s on 4 vCPUs (AMD EPYC).", "Together these used 15 vCPU-minutes."]}}